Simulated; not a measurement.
{"formula": "Cr6CN3", "space_group": "R3", "property": "plasma frequency and Fermi velocity", "method": {"name": "r²SCAN", "program": "The DFT code and BoltzTraP2 26.3.1", "known_error": "In our tests on 28 metals, its plasma frequencies missed the measured ones by 13% in the median and were mostly too high, most of all in the magnets Fe and FeSn, at 1.7 and 2.6 times the measured."}, "notes": ["BoltzTraP2 interpolated the bands from 1429 irreducible k-points. The sums over the Fermi surface are at 300 K, without spin–orbit coupling, averaged over magnetic domains. The plasma frequency is Drude's, unscreened. All electrons are taken to have one mean free path λ, which isn't calculated. Correlations that make electrons heavier are left out.", "These are the figures of the magnetic order that is given, and can change much with that order.", "The remaining notes are on the crystal's structure and ground state.", "r²SCAN can give a metal moments that are too large, or that the real one lacks, and can choose the wrong order.", "r²SCAN puts the magnetic metals Cr, Fe and Co too low in energy beside many of their compounds, so this crystal's energy above the hull may be too high."], "caution": "The crystal's structure or ground state is in some doubt; see the notes after the results.", "structure": {"cell": {"a": 4.883, "c": 14.08}, "sites": [["Cr", "9b", -0.0021, 0.6779, 0], ["Cr", "9b", 0.0165, 0.3457, 0.1676], ["C", "3a", 0, 0, 0.9069], ["N", "3a", 0, 0, 0.0929], ["N", "3a", 0, 0, 0.4074], ["N", "3a", 0, 0, 0.5928]], "relaxed_in": "r²SCAN", "starting_structure": "a calculated one from the Alexandria database"}, "values": {"plasma_frequency_eV": 1.63, "rms_fermi_velocity_1e5_m_per_s": 1.54, "resistivity_times_mean_free_path_1e-16_ohm_m2": 30.3, "lowest_plasma_frequency_eV": 1.56, "highest_plasma_frequency_eV": 1.77, "resistivity_times_mean_free_path_along_best_axis_1e-16_ohm_m2": 26.8, "resistivity_times_mean_free_path_along_worst_axis_1e-16_ohm_m2": 32.3}, "ground_state": {"method": "r²SCAN", "program": "dft", "energy_above_hull_meV_per_atom": 189, "magnetic_order": "antiferromagnetic"}, "notes_on_the_results": {"notes": ["The plasma frequency is 1.56 eV in the ab plane and 1.77 along c, with a root mean square of 1.63. On their own k-mesh, these sums have 0.42 states per eV and atom at the Fermi level.", "The resistivity times λ is 32.3 × 10⁻¹⁶ Ω m² in the ab plane and 26.8 along c, with a harmonic mean of 30.3.", "The remaining notes are on the crystal's structure and ground state.", "A non-collinear magnetic order, of which none was calculated, is likely to be lower.", "In its magnetic order, a distortion strains the crystal by up to 1.3% and shifts atoms by up to 0.04 Å, which is averaged out in the structure that is given."]}, "run_times": {"this_property": ["r²SCAN single point with band energies, 7 runs (20 atoms, 500 k-points, spin-polarised): from 78 s (bands at 202 k-points) to 2.7 min (bands at 542 k-points) on 16 vCPUs (AMD EPYC), summing to 14 min.", "BoltzTraP2, band interpolation and Boltzmann transport, 3 runs (20 atoms, 18 bands): from 5 s (202 irreducible k-points) to 13 s (1,429 irreducible k-points) on 4 vCPUs (AMD EPYC), summing to 23 s.", "Together these used 3.7 vCPU-hours."]}}